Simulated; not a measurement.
{"formula": "MgB2S4O16", "space_group": "C2/c", "property": "surface energy and band edges", "of": {"face": "(0 0 1)", "termination": "O, with SO at 1.50 Å beneath it as cut"}, "method": {"name": "r²SCAN on a slab, with HSE06 for the band edges that are marked so", "program": "dft", "known_error": "In our tests on ten faces, ionisation energies were on average 0.4 eV off in HSE06 and 0.8 in r²SCAN, and up to 1.1 and 1.7 too low (MgO), and seven faces' affinities 0.3 and 0.4 eV off on average, and up to 0.9 and 1.2; the surface energy is untested."}, "notes": ["The band edges are the crystal's own, and leave out the face's states in the gap.", "The cut isn't flat, but goes round some atoms.", "The cut breaks 4.3 B–O (1.48 Å) bonds per nm², for the two new faces together.", "The slab is bare and stoichiometric. A learned potential (PET-OMat) chose its cut and starting positions, from which r²SCAN relaxed it, with its middle held. A reconstruction may have been missed.", "The remaining notes are on the crystal's structure and ground state.", "The gap in r²SCAN is typically 20 to 30% too narrow, by our tests."], "caution": "Some of these results are doubtful; see the notes after them.", "structure": {"cell": {"a": 17.484, "b": 5.355, "c": 14.377, "beta": 126.06}, "sites": [["Mg", "4e", 0, 0.0916, 0.25], ["B", "8f", 0.2321, 0.2264, 0.1254], ["S", "8f", 0.1312, 0.0764, 0.6657], ["S", "8f", 0.1347, 0.4165, 0.906], ["O", "8f", 0.0778, 0.291, 0.6038], ["O", "8f", 0.0793, 0.3606, 0.3728], ["O", "8f", 0.0839, 0.1844, 0.8684], ["O", "8f", 0.0919, 0.0897, 0.2071], ["O", "8f", 0.1503, 0.0761, 0.0912], ["O", "8f", 0.1955, 0.4442, 0.8626], ["O", "8f", 0.2048, 0.4193, 0.0368], ["O", "8f", 0.2334, 0.1432, 0.7682]], "relaxed_in": "r²SCAN", "starting_structure": "a calculated one from the Open Quantum Materials Database", "slab": {"atoms": 92, "thickness_A": 23.2, "surface_cell": {"a": 5.36, "b": 9.14, "gamma": 107.0}}}, "values": {"surface_energy_J_per_m2": 0.41, "ionisation_energy_eV": 9.7, "electron_affinity_eV": 2.47, "ionisation_energy_hse06_eV": 10.63, "electron_affinity_hse06_eV": 2.11, "gap_at_face_eV": 6.0, "filled_surface_states_above_valence_top_eV": 0.93, "empty_surface_states_below_conduction_bottom_eV": 0.31, "tensile_surface_stress_averaged_over_directions_N_per_m": -0.1, "outer_atoms_move_out_from_slab_middle_A": {"O": 0.02}}, "ground_state": {"method": "r²SCAN", "program": "dft", "energy_above_hull_meV_per_atom": 0, "magnetic_order": "none"}, "notes_on_the_results": {"notes": ["The face's states suggest that broken B–O bonds are left dangling, and a face that rebonds can have a far lower energy and other band edges.", "The gap is wider than any in our tests, so the band edges may be off by more than in those.", "The surface stress isn't converged with thickness: a thinner slab gives 0.2 N/m."]}, "run_times": {"this_property": ["The learned potential PET-OMat, first guess at the structure, which DFT may not use (46 atoms): 12 s on 4 vCPUs (Intel Xeon).", "The learned potential PET-OMat, screening and relaxations of candidate slabs, 5 runs: from 14 s (at most 128 atoms) to 26 min (at most 200 atoms, 11 faces) on 16 vCPUs, summing to 45 min.", "r²SCAN relaxation in a fixed cell, 6 runs (cell with vacuum): from 32 s (46 atoms, 6 k-points, 10 steps) to 4.9 min (230 atoms, 4 k-points, 19 steps) on 16 vCPUs (AMD EPYC), summing to 12 min.", "r²SCAN single point, 12 runs: from 8 s (46 atoms, 6 k-points, cell with vacuum) to 2.4 min (230 atoms, 6 k-points, cell with vacuum) on 16 vCPUs, summing to 6.9 min.", "r²SCAN single point with band energies, 4 runs: from 9 s (46 atoms, 24 k-points, bands at 1 k-point) to 5.5 min (230 atoms, 6 k-points, bands at 14 k-points, cell with vacuum) on 16 vCPUs (AMD EPYC), summing to 8.9 min.", "r²SCAN single point with band energies (46 atoms, 16 k-points, bands at 1 k-point): 17 s on 4 vCPUs (AMD EPYC).", "HSE06 single point with band energies (46 atoms, 16 k-points, bands at 1 k-point): 31 s on 16 vCPUs (AMD EPYC).", "HSE06 single point, 3 runs (cell with vacuum): from 54 s (46 atoms, 6 k-points) to 4.1 min (138 atoms, 4 k-points) on 16 vCPUs (AMD EPYC), summing to 7.0 min.", "Together these used 22 vCPU-hours.", "These runs were for 3 cuts of its faces together."]}}